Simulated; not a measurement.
{"formula": "SmCrGe3", "space_group": "P6_3/mmc", "property": "orbital make-up of the electronic states", "method": {"name": "r²SCAN, with Löwdin's projections of the states", "program": "our DFT code", "known_error": "In our tests on 61 crystals, our DFT code and VASP agreed within 0.05 eV on a centre and 1 point on a share nine times in ten, but another choice of orbitals often changes a share by 10 to 60% of itself, and typically moves a centre by 0.1 eV, or by 0.3 for an early metal's d and 0.7 for a metal's p."}, "notes": ["Our DFT code projects the states on free atoms' orbitals, made orthogonal by Löwdin's method, and our own script averages over energy, so counts and shares are approximate.", "A shell's centre is the mean energy of the middle 80% of its filled states, over all its element's atoms, and its marks are the means around their 10% and 90% points. Its count includes its share of the bonds, so a formally empty shell has one too.", "Energies are from the Fermi level, and states are counted down to −17 eV. A shell may have gaps between its marks, so its centre is a mean and needn't be a level. Weight in a distant band can pull a mark far out, and the centre too.", "Densities of states are of both spins, and are converged to about 5%, except beside narrow peaks and in dips. Those at the Fermi level are averaged over about 0.1 eV, so beside a steep edge they take in its tail.", "The rest of the states lies in shells that aren't named, such as most elements' outer s, or in no orbital, as between the atoms. Most metals' empty p shells aren't projected on, so their neighbours' counts and shares take in part of that weight.", "The d shell of Sm is wide enough to take in part of the neighbours' states, so its weight in the filled states and at the Fermi level can be too high.", "The remaining notes are on the crystal's structure and ground state.", "Sm is calculated as trivalent, with its 4f electrons held in the core, so their moment and levels are left out. Its PAW file is pslibrary's, regenerated with an added f projector that was set by agreement with VASP.", "r²SCAN puts the magnetic metals Cr, Fe and Co too low in energy beside many of their compounds, so one that has been made can seem unstable, most of all where that element is among its competing phases.", "r²SCAN can give a metal moments that are too large, or that the real one lacks, and can choose the wrong order."], "values": {"filled_shells": {"Sm 5d": {"electrons_per_atom": 2.2, "centre_eV": -3.75, "lower_mark_eV": -9.3, "upper_mark_eV": -1.1}, "Cr 3d": {"electrons_per_atom": 5.2, "centre_eV": -2.47, "lower_mark_eV": -5.0, "upper_mark_eV": -1.0}, "Ge 4s": {"electrons_per_atom": 1.4, "centre_eV": -9.38, "lower_mark_eV": -12.1, "upper_mark_eV": -5.5}, "Ge 4p": {"electrons_per_atom": 2.8, "centre_eV": -3.76, "lower_mark_eV": -8.2, "upper_mark_eV": -1.5}}, "states_at_the_fermi_level_per_eV_per_atom": 0.23, "mean_states_per_eV_per_atom_in_ranges_from_the_fermi_level": {"−1.5 to 0 eV": 0.33, "−0.3 to 0 eV": 0.22, "0 to 0.3 eV": 0.45, "0 to 1.5 eV": 0.65}, "shares_at_the_fermi_level_percent": {"Cr 3d": 37, "Ge 4p": 32, "Sm 5d": 19, "Ge 4s": 7, "the rest": 5}, "states_at_the_fermi_level_per_eV_per_atom_of_its_element": {"Sm 5d": 0.21, "Cr 3d": 0.42, "Ge 4s": 0.027, "Ge 4p": 0.12}}, "structure": {"cell": {"a": 6.114, "c": 5.832}, "sites": [["Sm", "2c", "1/3", "2/3", 0.25], ["Cr", "2a", 0, 0, 0], ["Ge", "6h", 0.8045, 0.609, 0.25]], "relaxed_in": "r²SCAN", "starting_structure": "a calculated one from the Materials Project"}, "ground_state": {"method": "r²SCAN", "program": "our DFT code", "energy_above_hull_meV_per_atom": 60, "magnetic_order_without_4f_moments": "antiferromagnetic"}, "notes_on_the_results": {"notes": ["Within 1.5 eV of the Fermi level the density of states, per eV and atom and averaged over about 0.1 eV, is highest (0.84) at the upper end of that range. Within 1.5 eV of the Fermi level it is lowest (0.12) at −0.95 eV."]}, "run_times": {"this_property": ["Our DFT code, r²SCAN single point with density of states (20 atoms, 147 k-points, 1,014-point k-mesh for the density of states, spin-polarised): 1.7 min on 16 vCPUs (AMD EPYC)."]}}